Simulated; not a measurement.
{"what": "Decomposition of MoH2(EtCp)2 in the gas", "formula": "MoC14H20", "abbreviations": {"EtCp": "ethylcyclopentadienyl, C7H9"}, "about": "The first step by which one uncharged molecule falls into two, in the gas, which competes with atomic layer deposition. Routes of several steps, chains of radicals, reactions between molecules and those on surfaces weren't searched, and any of them can be far faster. The molecule is a precursor, a co-reactant or a possible by-product of a cycle that deposits a conductor, and may never have been made. Formulas show which atoms are joined, and no multiple bonds.", "method": {"program": "The DFT code, in Gaussian basis sets, with all electrons and scalar relativity (X2C), but for the values that are marked as in plane waves.", "search": "The learned potential OrbMol-v2 searched each species' shapes, conformers and spins. It also ranked the breaking of every bond outside a ring, and the usual eliminations, in which an atom or group moves through a ring of up to six to another that then leaves. It sought the saddles of up to six with low products. DFT followed the loss of each ligand from a metal, and what the potential found likeliest of the rest. Retro-ene steps, those that break two bonds of a ring, and most within one alkyl group weren't searched.", "structures": "The lowest few forms of each low spin, and the saddles, were relaxed in PBE0-D3(BJ), which also gave the harmonic vibrations. That used x2c-TZVPPall on C and H, and the energies' basis on other atoms.", "energies": "Single points on those structures, each with a search for lower electronic states, in x2c-TZVPPall (quadruple zeta from K on) with added diffuse functions, and with no counterpoise correction. Open shells are unrestricted, and so is a singlet where that lowers it. Each species has the spin that is lowest in ωB97M-V, which is the main method, and a saddle has the molecule's. ωB97M(2) is a double hybrid, which can fail badly for a partly filled d shell.", "CCSD(T)": "On restricted Hartree–Fock orbitals, in x2c-TZVPPall, plus MP2's change on going to x2c-QZVPPall with added diffuse functions. Hf to Hg instead have cc-pwCVTZ-PP and cc-pwCVQZ-PP, with core potentials. The valence is correlated, with any shells just under it. It isn't extrapolated to a complete basis.", "plane_waves": "Four functionals that are used on metals' surfaces are shown for comparison, and enter no rate. They are PAW single points on the same structures and spins, with 10 Å or more between periodic images, and cutoffs centred on 510 or 570 eV. RPBE has no dispersion, and optB88-vdW is close kin to rev-vdW-DF2, so their agreement shows little.", "thermal_terms": "An ideal gas of rigid rotors with unscaled harmonic vibrations, in one conformer. The entropy of modes under about 100 cm⁻¹ is damped by Grimme's formula. All the methods share these terms, and the spin–orbit shift.", "charges_and_bond_orders": "Intrinsic charges come from the DFT code's own form of intrinsic atomic orbitals, and bond orders are Wiberg–Mayer indices in similar orbitals.", "rates": "A channel with a saddle has transition-state theory's rate, with no tunnelling. One without is a rough ceiling, as no path was calculated: the equilibrium constant, times the rate at which its products would rejoin at every collision of hard spheres 5 Å across. That ceiling and kT/h cap every channel. A barrier to rejoining, a change of spin or the need to line up can make the real rate lower by powers of ten. Each is then slowed to 100 Pa of N2 by Lindemann and Hinshelwood's formula, with strong collisions and harmonic states. They're forward rates alone, and an error of 10 kJ/mol changes one 8-fold at 300 °C. The shared entropies' error can be tenfold too, and isn't in the spread."}, "check_against_measurements": "On 16 measured enthalpies of reductive elimination (of H2, CH4, SiH4 or a halogen, mostly from groups 13 and 14), ωB97M-V is off by a mean of 11 kJ/mol (3.7%), and passes the marks that were set beforehand. On 30 measured transition metals' bond enthalpies (nearly all to F, Cl or methyl, and none of them to Zr or Hf), ωB97M-V is off by a mean of 18 kJ/mol (4.8%), and passes the marks that were set beforehand. Those had too few cases like this molecule's fastest channel to check it. Against 5 measured rates of silanes' and aluminium alkyls' eliminations at high pressure, the rates were off by a mean factor of 18.1 in ωB97M-V, 19.8 in PBE0-D3(BJ) and 86.0 in r²SCAN-D4. As free-energy barriers, in ωB97M-V, 8 differences between them of over 0.2 eV (0.68 on average) were 29% off, and 100% had the right sign. So ωB97M-V missed our pass mark (tenfold, with differences under 50% off and 85% right in sign). No transition metal's rate was checked, nor the slowing at low pressure.", "searched": {"starts_of_the_molecule": 46, "channels_ranked_by_the_learned_potential": 38, "saddles_sought": 3, "saddles_that_it_found": 3}, "doubts": ["Some of these results are doubtful; see the notes after them."], "channels": [{"reaction": "MoH2(EtCp)2 → Mo(EtCp)2 + H2", "how": "an elimination", "products_less_the_molecule": {"enthalpy_at_298_K_kJ_per_mol": {"ωB97M-V": 106.0, "PBE0-D3(BJ)": 110.2, "r²SCAN-D4": 112.8, "ωB97M(2)": 135.5}, "agreement": "They agree on its sign, and span 30 kJ/mol, or 28% of ωB97M-V's.", "the_same_in_plane_waves": {"rev-vdW-DF2": 133.7, "r²SCAN+rVV10": 113.2, "optB88-vdW": 125.0, "RPBE": 92.6}, "spin–orbit_shift_within_those_kJ_per_mol (self-consistent two-component PBE0's)": -0.2, "PBE0-D3(BJ)_entropy_at_298_K_and_1_bar_J_per_mol_K": 139}, "spin": "Reaching the products' lowest spins needs a change of spin, whose crossing wasn't calculated.", "saddle": "The learned potential found a saddle, but neither PBE0-D3(BJ) nor ωB97M-V gave one from it that joins these. It's counted at its ceiling, as such a step's reverse often has no barrier.", "ceiling_on_the_forward_rate_at_300_°C": {"log10_per_s_in_100_Pa_of_N2": {"ωB97M-V": 6.7, "PBE0-D3(BJ)": 6.7, "r²SCAN-D4": 6.6, "ωB97M(2)": 5.3}, "in_ωB97M-V": {"at_high_pressure": {"log10_per_s": 8.0, "Arrhenius_energy_kJ_per_mol": 105, "log10_of_the_prefactor_per_s": 17.6}, "log10_of_the_share_of_10_Pa_of_this_reactant_that_this_step_alone_would_split_at_equilibrium": 0.0}}}, {"reaction": "MoH2(EtCp)2 → MoH(EtCp)2 + H", "how": "a ligand leaves the metal", "products_less_the_molecule": {"enthalpy_at_298_K_kJ_per_mol": {"ωB97M-V": 275.0, "PBE0-D3(BJ)": 268.5, "r²SCAN-D4": 275.5, "ωB97M(2)": 290.3}, "agreement": "They agree on its sign, and span 22 kJ/mol, or 8% of ωB97M-V's.", "the_same_in_plane_waves": {"rev-vdW-DF2": 294.4, "r²SCAN+rVV10": 275.5, "optB88-vdW": 289.8, "RPBE": 258.1}, "spin–orbit_shift_within_those_kJ_per_mol (self-consistent two-component PBE0's)": -0.1, "PBE0-D3(BJ)_entropy_at_298_K_and_1_bar_J_per_mol_K": 118}, "ceiling_on_the_forward_rate_at_300_°C": {"log10_per_s_in_100_Pa_of_N2": {"ωB97M-V": -8.3, "PBE0-D3(BJ)": -7.7, "r²SCAN-D4": -8.4, "ωB97M(2)": -9.7}, "in_ωB97M-V": {"at_high_pressure": {"log10_per_s": -8.3, "Arrhenius_energy_kJ_per_mol": 275, "log10_of_the_prefactor_per_s": 16.7}, "log10_of_the_share_of_10_Pa_of_this_reactant_that_this_step_alone_would_split_at_equilibrium": -7.4}}}, {"reaction": "MoH2(EtCp)2 → MoH2(EtCp) + EtCp", "how": "a ligand leaves the metal", "products_less_the_molecule": {"enthalpy_at_298_K_kJ_per_mol": {"ωB97M-V": 480.9, "PBE0-D3(BJ)": 474.7, "r²SCAN-D4": 461.5, "ωB97M(2)": 542.3, "CCSD(T)": 522.3}, "agreement": "They agree on its sign, and span 81 kJ/mol, or 17% of ωB97M-V's.", "the_same_in_plane_waves": {"rev-vdW-DF2": 507.6, "r²SCAN+rVV10": 468.5, "optB88-vdW": 488.6, "RPBE": 405.5}, "spin–orbit_shift_within_those_kJ_per_mol (self-consistent two-component PBE0's)": -0.4, "PBE0-D3(BJ)_entropy_at_298_K_and_1_bar_J_per_mol_K": 261}, "spin": "Reaching the products' lowest spins needs a change of spin, whose crossing wasn't calculated.", "ceiling_on_the_forward_rate_at_300_°C": {"log10_per_s_in_100_Pa_of_N2": {"ωB97M-V": -20.4, "PBE0-D3(BJ)": -19.8, "r²SCAN-D4": -18.6, "ωB97M(2)": -26.0, "CCSD(T)": -24.2}, "in_ωB97M-V": {"at_high_pressure": {"log10_per_s": -20.4, "Arrhenius_energy_kJ_per_mol": 481, "log10_of_the_prefactor_per_s": 23.5}, "log10_of_the_share_of_10_Pa_of_this_reactant_that_this_step_alone_would_split_at_equilibrium": -13.0}}}], "these_channels_together": {"conditions": "10 Pa of the vapour in 100 Pa of N2. In ωB97M-V at 300 °C the fastest is MoH2(EtCp)2 → Mo(EtCp)2 + H2, which has only a ceiling. It's for single molecules, with no oligomer counted.", "fastest_of_them_at_300_°C": "the same in every method", "log10_of_the_ceiling_on_the_forward_rate_per_s": {"100 °C": {"ωB97M-V": 2.9, "PBE0-D3(BJ)": 2.3, "r²SCAN-D4": 1.9, "ωB97M(2)": -1.3}, "200 °C": {"ωB97M-V": 5.8, "PBE0-D3(BJ)": 5.4, "r²SCAN-D4": 5.2, "ωB97M(2)": 2.7}, "300 °C": {"ωB97M-V": 6.7, "PBE0-D3(BJ)": 6.7, "r²SCAN-D4": 6.6, "ωB97M(2)": 5.3}, "400 °C": {"ωB97M-V": 6.8, "PBE0-D3(BJ)": 6.8, "r²SCAN-D4": 6.8, "ωB97M(2)": 6.6}}, "spread_across_methods_in_powers_of_ten": {"100 °C": 4.1, "200 °C": 3.1, "300 °C": 1.4, "400 °C": 0.2}, "°C_at_which_the_ceiling_on_the_forward_rate_reaches_0.01_per_s": {"ωB97M-V": "under 25", "PBE0-D3(BJ)": "under 25", "r²SCAN-D4": "under 25", "ωB97M(2)": 85}, "°C_at_which_MoH2(EtCp)2 → Mo(EtCp)2 + H2_alone_would_split_1%_of_10_Pa_of_its_reactant_at_equilibrium": {"ωB97M-V": 90, "PBE0-D3(BJ)": 105, "r²SCAN-D4": 115, "ωB97M(2)": 190}}, "species": [{"species": "MoH2(EtCp)2", "spin_in_ωB97M-V": "singlet", "spins_relaxed_in_DFT": ["singlet"], "in_PBE0-D3(BJ)": {"ligands": [{"ligand": "EtCp", "count": 2, "distances_Å": {"Mo–C": [2.225, 2.257, 2.274, 2.306, 2.341]}, "summed_bond_order": 1.7, "intrinsic_charge_e": -0.2}, {"ligand": "H", "count": 2, "distances_Å": {"Mo–H": [1.674]}, "summed_bond_order": 0.76, "intrinsic_charge_e": -0.12}], "centre's_charge_e": {"intrinsic": 0.65, "Bader": 1.29}, "dipole_moment_D": 0.92, "highest_filled_level_eV": -4.83, "orbital_gap_eV": 4.58, "zero_point_energy_kJ_per_mol": 783.3, "entropy_at_298_K_J_per_mol_K": 504, "atoms_Å": "Mo 0.000 0.000 0.000; C 3.064 -0.604 2.494; H 2.764 -1.365 1.772; H 3.829 0.020 2.028; H 3.522 -1.099 3.351; C 1.864 0.217 2.927; H 2.186 0.979 3.646; H 1.147 -0.417 3.453; C 1.149 0.922 1.819; C -0.199 1.352 1.857; H -0.888 1.149 2.661; C -0.495 2.094 0.683; H -1.425 2.588 0.460; C 0.697 2.111 -0.100; H 0.826 2.614 -1.044; C 1.707 1.379 0.597; H 2.726 1.234 0.276; C -0.258 -3.967 0.486; H 0.172 -4.921 0.797; H -1.293 -4.154 0.196; H -0.265 -3.292 1.343; C 0.541 -3.366 -0.655; H 0.528 -4.054 -1.510; H 1.588 -3.260 -0.364; C 0.047 -2.041 -1.139; C 0.833 -1.070 -1.816; H 1.887 -1.160 -2.028; C -0.033 -0.012 -2.225; H 0.258 0.855 -2.795; C -1.354 -0.315 -1.781; H -2.247 0.261 -1.958; C -1.287 -1.566 -1.114; H -2.120 -2.072 -0.655; H -1.270 -0.509 0.964; H 0.666 -1.200 0.954"}}, {"species": "MoH(EtCp)2", "spin_in_ωB97M-V": "doublet", "spins_relaxed_in_DFT": ["doublet", "quartet"], "in_PBE0-D3(BJ)": {"ligands": [{"ligand": "EtCp", "count": 2, "distances_Å": {"Mo–C": [2.226, 2.228, 2.299, 2.309, 2.362]}, "summed_bond_order": 1.68, "intrinsic_charge_e": -0.3}, {"ligand": "H", "count": 1, "distances_Å": {"Mo–H": [1.676]}, "summed_bond_order": 0.77, "intrinsic_charge_e": -0.15}], "centre's_charge_e": {"intrinsic": 0.74, "Bader": 1.23}, "atoms_Å": "Mo 0.000 0.000 0.000; C 2.914 -0.562 2.721; H 2.754 -1.275 1.911; H 3.648 0.173 2.383; H 3.348 -1.091 3.571; C 1.605 0.098 3.111; H 1.787 0.815 3.921; H 0.915 -0.648 3.513; C 0.916 0.837 2.010; C -0.474 1.113 1.955; H -1.203 0.762 2.669; C -0.731 1.936 0.821; H -1.684 2.356 0.542; C 0.519 2.161 0.162; H 0.682 2.779 -0.706; C 1.526 1.477 0.904; H 2.577 1.449 0.664; C -0.426 -3.936 0.732; H -0.030 -4.907 1.033; H -1.503 -4.050 0.593; H -0.263 -3.226 1.544; C 0.251 -3.452 -0.537; H 0.072 -4.174 -1.342; H 1.333 -3.415 -0.394; C -0.209 -2.117 -1.028; C 0.547 -1.246 -1.853; H 1.565 -1.417 -2.166; C -0.268 -0.131 -2.206; H 0.007 0.675 -2.868; C -1.541 -0.314 -1.579; H -2.401 0.328 -1.678; C -1.491 -1.542 -0.855; H -2.293 -1.962 -0.269; H 0.673 -1.217 0.935"}}, {"species": "H", "spin_in_ωB97M-V": "doublet"}, {"species": "MoH2(EtCp)", "spin_in_ωB97M-V": "quartet", "spins_relaxed_in_DFT": ["doublet", "quartet"], "other_low_spins'_electronic_energies_over_it_kJ_per_mol": {"doublet": {"ωB97M-V": 19.4, "PBE0-D3(BJ)": 22.9, "r²SCAN-D4": 20.6, "ωB97M(2)": 3.8}}, "in_PBE0-D3(BJ)": {"ligands": [{"ligand": "EtCp", "count": 1, "distances_Å": {"Mo–C": [2.293, 2.308, 2.374, 2.39, 2.394]}, "summed_bond_order": 1.39, "intrinsic_charge_e": -0.23}, {"ligand": "H", "count": 2, "distances_Å": {"Mo–H": [1.742]}, "summed_bond_order": 0.78, "intrinsic_charge_e": -0.32}], "centre's_charge_e": {"intrinsic": 0.87, "Bader": 1.25}, "atoms_Å": "Mo 0.000 0.000 0.000; C -2.080 -3.266 -0.023; H -1.065 -3.225 0.373; H -2.033 -3.652 -1.043; H -2.653 -3.981 0.570; C -2.732 -1.896 0.022; H -3.749 -1.956 -0.381; H -2.842 -1.567 1.059; C -2.003 -0.835 -0.740; C -2.166 0.577 -0.550; H -2.788 1.034 0.205; C -1.380 1.252 -1.502; H -1.276 2.321 -1.601; C -0.702 0.269 -2.269; H 0.001 0.466 -3.065; C -1.118 -1.009 -1.835; H -0.780 -1.954 -2.230; H 0.049 0.887 1.498; H 0.762 -1.402 0.708"}}, {"species": "EtCp", "spin_in_ωB97M-V": "doublet", "in_PBE0-D3(BJ)": {"bond_lengths_Å": {"C–H": [1.08, 1.09, 1.1], "C–C": [1.35, 1.39, 1.4, 1.46, 1.48, 1.52]}, "atoms_Å": "C 0.000 0.000 0.000; H -0.843 0.594 -0.357; H 0.036 -0.917 -0.590; H 0.913 0.562 -0.199; C -0.134 -0.306 1.480; H -0.119 0.625 2.061; H 0.746 -0.861 1.832; C -1.345 -1.070 1.862; C -1.663 -1.466 3.232; H -1.051 -1.243 4.094; C -2.834 -2.144 3.212; H -3.352 -2.575 4.056; C -3.292 -2.197 1.829; H -4.203 -2.675 1.494; C -2.373 -1.539 1.029; H -2.433 -1.409 -0.040"}}, {"species": "Mo(EtCp)2", "spin_in_ωB97M-V": "triplet", "spins_relaxed_in_DFT": ["singlet", "triplet", "quintet"], "other_low_spins'_electronic_energies_over_it_kJ_per_mol": {"broken-symmetry singlet": {"ωB97M-V": 22.3, "PBE0-D3(BJ)": 24.6, "r²SCAN-D4": 27.0, "ωB97M(2)": 22.0}}, "in_PBE0-D3(BJ)": {"ligands": [{"ligand": "EtCp", "count": 2, "distances_Å": {"Mo–C": [2.238, 2.242, 2.3, 2.309, 2.362]}, "summed_bond_order": 1.64, "intrinsic_charge_e": -0.39}], "centre's_charge_e": {"intrinsic": 0.78, "Bader": 1.12}, "atoms_Å": "Mo 0.000 0.000 0.000; C -2.841 -2.458 0.972; H -3.276 -3.454 1.076; H -1.856 -2.462 1.441; H -3.470 -1.764 1.532; C -2.742 -2.059 -0.491; H -2.167 -2.808 -1.043; H -3.744 -2.064 -0.935; C -2.130 -0.716 -0.729; C -2.265 0.437 0.084; H -2.812 0.490 1.013; C -1.563 1.517 -0.529; H -1.532 2.535 -0.173; C -0.977 1.020 -1.736; H -0.426 1.595 -2.463; C -1.329 -0.359 -1.842; H -1.049 -1.027 -2.643; C 0.877 -3.753 0.453; H 0.000 -3.402 -0.094; H 0.677 -4.765 0.811; H 1.706 -3.810 -0.254; C 1.199 -2.823 1.611; H 2.081 -3.199 2.142; H 0.384 -2.838 2.339; C 1.460 -1.405 1.215; C 1.134 -0.260 1.984; H 0.638 -0.278 2.943; C 1.586 0.905 1.294; H 1.538 1.919 1.657; C 2.191 0.468 0.073; H 2.678 1.092 -0.659; C 2.101 -0.955 0.035; H 2.465 -1.586 -0.762"}}, {"species": "H2", "spin_in_ωB97M-V": "singlet", "in_PBE0-D3(BJ)": {"bond_lengths_Å": {"H–H": [0.74]}, "atoms_Å": "H 0.000 0.000 0.000; H -0.017 0.678 -0.309"}}], "relaxed_again_in_plane_waves": {"method": "From the same search, relaxed in rev-vdW-DF2 with the spin held, and with vibrations by finite differences. Its entropy is harmonic, at 1 bar, with softer modes raised to 50 cm⁻¹.", "species": [{"species": "MoH2(EtCp)2", "in_rev-vdW-DF2": {"spin": "singlet", "entropy_at_298_K_J_per_mol_K": 520, "wavenumbers_cm⁻¹_(imaginary_as_negative)": "37 61 73 95 123 145 171 222 226 242 259 288 341 348 376 399 409 427 427 552 585 589 593 615 631 634 674 734 748 767 767 770 780 786 812 834 838 848 855 867 895 900 910 970 972 997 1004 1024 1028 1034 1043 1048 1051 1062 1064 1189 1195 1212 1217 1253 1254 1308 1310 1349 1355 1356 1360 1362 1364 1386 1387 1424 1424 1444 1446 1454 1456 1471 1472 1854 1894 2908 2908 2945 2947 2963 2966 3010 3011 3017 3021 3137 3141 3145 3147 3153 3154 3162 3164"}}]}, "notes_on_the_results": {"doubts": ["The fastest channel, MoH2(EtCp)2 → Mo(EtCp)2 + H2, needs a change of spin, so its real rate may be lower by many powers of ten.", "ωB97M-V's energy of MoH2(EtCp)2 → MoH2(EtCp) + EtCp is 41 kJ/mol below CCSD(T)'s 546 (both electronic), so the main value is unsure.", "The energy of MoH2(EtCp)2 → MoH2(EtCp) + EtCp by ωB97M(2) lies 61 kJ/mol outside the other functionals' 485 to 505 (all electronic). Either side may be wrong.", "In ωB97M-V the doublet of MoH2(EtCp) is only 19 kJ/mol higher, which is too little to be sure of its spin."]}, "run_times": ["search over shapes, conformers and spins, with the learned potential OrbMol-v2, 3 runs (33 to 35 atoms): 188 to 365 s each on 16 vCPUs (AMD EPYC, Intel Xeon).", "rev-vdW-DF2 relaxations and vibrations in plane waves, in the DFT code (35 atoms): 2,175 s on 16 vCPUs (AMD EPYC).", "single points in four functionals in plane waves, in the DFT code, 4 runs (33 to 35 atoms): 101 to 221 s each on 16 vCPUs (AMD EPYC).", "PBE0-D3(BJ) relaxations and vibrations, in the DFT code, 3 runs (33 to 35 atoms): 493 to 2,641 s each on 16 vCPUs (AMD EPYC).", "single points in four functionals, with PBE0's charges and bond orders, in the DFT code, 4 runs (33 to 35 atoms): 376 to 724 s each on 16 vCPUs (AMD EPYC).", "survey of the ways to fall apart, with the learned potential OrbMol-v2 (35 atoms): 260 s on 16 vCPUs (AMD EPYC).", "PBE0 single points without and with spin–orbit coupling, in the DFT code, 3 runs (33 to 35 atoms): 42 to 249 s each on 16 vCPUs (AMD EPYC).", "CCSD(T) in a triple-zeta basis, and MP2 in a quadruple-zeta one, in the DFT code (35 atoms): 146 s on one H200.", "PBE0-D3(BJ) relaxations and vibrations, in the DFT code, 2 runs (1 to 2 atoms): 3 to 4 s each on 4 vCPUs (AMD EPYC).", "single points in four functionals, with PBE0's charges and bond orders, in the DFT code, 2 runs (1 to 2 atoms): 4 to 6 s each on 4 vCPUs (AMD EPYC).", "PBE0 single points without and with spin–orbit coupling, in the DFT code, 3 runs (1 to 16 atoms): 2 to 35 s each on 4 vCPUs (AMD EPYC).", "CCSD(T) in a triple-zeta basis, and MP2 in a quadruple-zeta one, in the DFT code, 2 runs (1 to 2 atoms): 2 to 3 s each on 4 vCPUs (AMD EPYC).", "single points in four functionals in plane waves, in the DFT code, 4 runs (1 to 19 atoms): 44 to 139 s each on 8 vCPUs (AMD EPYC).", "search over shapes, conformers and spins, with the learned potential OrbMol-v2, 3 runs (2 to 19 atoms): 13 to 210 s each on 4 vCPUs (AMD EPYC).", "PBE0-D3(BJ) relaxations and vibrations, in the DFT code, 2 runs (16 to 19 atoms): 66 to 1,063 s each on 8 vCPUs (AMD EPYC).", "single points in four functionals, with PBE0's charges and bond orders, in the DFT code, 3 runs (16 to 19 atoms): 60 to 431 s each on 8 vCPUs (AMD EPYC).", "PBE0 single points without and with spin–orbit coupling, in the DFT code (19 atoms): 90 s on 8 vCPUs (AMD EPYC).", "CCSD(T) in a triple-zeta basis, and MP2 in a quadruple-zeta one, in the DFT code, in which at least one calculation stopped for want of memory (19 atoms): 285 s on 16 vCPUs (AMD EPYC).", "CCSD(T) in a triple-zeta basis, and MP2 in a quadruple-zeta one, in the DFT code (19 atoms): 1,831 s on 32 vCPUs (AMD EPYC).", "CCSD(T) in a triple-zeta basis, and MP2 in a quadruple-zeta one, in the DFT code (16 atoms): 427 s on 16 vCPUs (AMD EPYC).", "search for a saddle point, with the learned potential OrbMol-v2, 3 runs (35 atoms): 795 to 1,077 s each on 16 vCPUs (AMD EPYC, Intel Xeon).", "PBE0-D3(BJ) saddle search and vibrations, in the DFT code (35 atoms): 1,090 s on 16 vCPUs (AMD EPYC).", "ωB97M-V saddle search, relaxations and vibrations, in the DFT code (35 atoms): 1,269 s on 32 vCPUs (AMD EPYC)."]}